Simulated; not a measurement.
{"formula": "Tl2HgZnCl6", "space_group": "C2/m", "property": "effective masses", "method": {"name": "r²SCAN+rVV10 without spin–orbit coupling or phonons, as the bare bands' conductivity masses, averaged over each edge's carriers at 300 K", "program": "The DFT code and BoltzTraP2 26.3.1", "known_error": "In our tests against HSE06 with spin–orbit coupling, r²SCAN's mean masses were 8% off for the electrons of 12 semiconductors and 13% off for the holes of nine, which were mostly too light."}, "notes": ["A carrier's mass is the harmonic mean over directions.", "The distance to the next band is the least at one k-point, among the states within 0.1 eV of the edge.", "Coordinates of k are in the reciprocal axes of the conventional cell.", "The remaining notes are on the crystal's structure and ground state.", "Without spin–orbit coupling, the gap in r²SCAN+rVV10 of a halide of Tl or Pb is typically about 10% too narrow."], "values": {"electron_mass_mₑ": 0.71, "electron_masses_by_direction_mₑ": {"along b": 0.59, "at 8° from the normal to the ab plane": 0.64, "at 8° from a": 1.0}, "electron_density_of_states_mass_mₑ": 0.74, "effective_density_of_conduction_states_at_300_K_per_cm3": 1.6e+19, "conduction_bottom_at": "Γ", "distance_to_the_next_conduction_band_eV": 3.64, "hole_mass_mₑ": 1.3, "hole_masses_by_direction_mₑ": {"at 15° from c": 0.92, "along b": 1.3, "at 15° from the normal to the bc plane": 2.0}, "hole_density_of_states_mass_mₑ": 3.1, "effective_density_of_valence_states_at_300_K_per_cm3": 1.3e+20, "valence_top_at": "near k = (0.3, 0.38, −0.38)", "distance_to_the_next_valence_band_eV": 0.12}, "structure": {"cell": {"a": 11.874, "b": 7.058, "c": 7.526, "beta": 125.02}, "sites": [["Tl", "4i", 0.2396, 0, 0.7264], ["Hg", "2a", 0, 0, 0], ["Zn", "2d", 0, 0.5, 0.5], ["Cl", "4i", 0.2445, 0, 0.1629], ["Cl", "8j", 0.0431, 0.2624, 0.3203]], "relaxed_in": "r²SCAN+rVV10", "starting_structure": "a calculated one from the Alexandria database"}, "ground_state": {"method": "r²SCAN+rVV10", "program": "dft", "energy_above_hull_meV_per_atom": 39, "magnetic_order": "none"}, "notes_on_the_results": {"notes": ["The remaining notes are on the crystal's structure and ground state.", "The crystal's relaxation began in space group P-1 with 10 atoms in the primitive cell, and ended within 0.03 Å of the higher symmetry of space group C2/m."]}, "run_times": {"this_property": ["r²SCAN+rVV10 single point with band energies, 5 runs (10 atoms, 48 k-points): from 8 s (bands at 112 k-points) to 19 s (bands at 290 k-points) on 16 vCPUs (Intel Xeon), summing to 69 s.", "r²SCAN+rVV10 single point with band energies (10 atoms, 48 k-points, bands at 1 k-point): 18 s on 4 vCPUs (Intel Xeon).", "BoltzTraP2, band interpolation and Boltzmann transport (10 atoms, 4 bands, 616 irreducible k-points): 9 s on 4 vCPUs (Intel Xeon).", "Together these used 20 vCPU-minutes."]}}